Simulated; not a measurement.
{"formula": "V4OF11", "space_group": "P1", "property": "refractive index and optical absorption", "method": {"name": "r²SCAN+U by independent particles, moved to HSE06's gap, without excitons, local fields, phonons or spin–orbit coupling", "program": "dft", "known_error": "We have no test on magnets, and in our tests on 54 other crystals with direct gaps over 1.2 eV, it missed the refractive index measured below the gap by 3% on average."}, "notes": ["HSE06 can hold up moments and open a false gap in a compound that is really a metal, as many with one d electron or a mixed valence are.", "The onsets share the error of HSE06's gap. In our tests on seven magnetic oxides of Ti or V, HSE06's gap was 0.9 to 2.2 eV wider than the measured one.", "Coordinates of k are in the reciprocal axes of the conventional cell.", "The remaining notes are on the crystal's structure and ground state.", "In our tests on five chlorides and bromides, the gap in r²SCAN with a U was up to 1.5 eV too narrow. We have tested no fluoride, whose gap may be several eV too narrow.", "r²SCAN+U can choose the wrong magnetic order, or give one to a crystal that really has none."], "caution": "Some of these results are doubtful; see the notes after them.", "structure": {"cell": {"a": 5.064, "b": 5.336, "c": 17.003, "alpha": 88.67, "beta": 81.93, "gamma": 61.59}, "sites": [["V", "1a", 0, 0, 0], ["V", "1a", -0.0009, 0.4947, 0.4983], ["V", "1a", 0.2327, 0.3501, 0.1201], ["V", "1a", 0.2509, 0.8719, 0.6254], ["V", "1a", 0.4951, 0.7387, 0.2459], ["V", "1a", 0.5039, 0.2601, 0.7575], ["V", "1a", 0.7439, 0.6185, 0.872], ["V", "1a", 0.7475, 0.1165, 0.3719], ["O", "1a", 0.0838, 0.1678, 0.0841], ["O", "1a", 0.5637, 0.411, 0.8313], ["F", "1a", 0.016, 0.1856, 0.5626], ["F", "1a", -0.0135, 0.8023, 0.4333], ["F", "1a", 0.0069, 0.6917, 0.0636], ["F", "1a", 0.0673, 0.9576, 0.2778], ["F", "1a", 0.0616, 0.4629, 0.7824], ["F", "1a", 0.0658, 0.6648, 0.5899], ["F", "1a", 0.4309, 0.7784, 0.9632], ["F", "1a", 0.4244, 0.5688, 0.1564], ["F", "1a", 0.4234, 0.0856, 0.6648], ["F", "1a", 0.4271, 0.2813, 0.4655], ["F", "1a", 0.4891, 0.0526, 0.1844], ["F", "1a", 0.5073, 0.4283, 0.31], ["F", "1a", 0.5011, 0.938, 0.8129], ["F", "1a", 0.4941, 0.5434, 0.6822], ["F", "1a", 0.5725, 0.7126, 0.5313], ["F", "1a", 0.5644, 0.9015, 0.3383], ["F", "1a", 0.5683, 0.2226, 0.0324], ["F", "1a", 0.9262, 0.8414, 0.9093], ["F", "1a", 0.9326, 0.3258, 0.4052], ["F", "1a", 0.9331, 0.5205, 0.2134], ["F", "1a", 0.9229, 0.0175, 0.7174], ["F", "1a", 0.9842, 0.3108, 0.9335]], "relaxed_in": "r²SCAN+U (U = 1 eV on V)", "starting_structure": "a calculated one from the Materials Project"}, "values": {"refractive_index_at_long_wavelengths": 1.73, "electronic_permittivity": 3.0, "refractive_index_at_589_nm": 1.82, "refractive_index_at_589_nm_by_polarisation": {"at 42° from c": 1.69, "at 57° from a": 1.7, "at 43° from b": 2.04}, "birefringence_at_long_wavelengths": 0.264, "birefringence_at_589_nm": 0.349, "abbe_number": null, "onset_of_direct_absorption_at_1_per_μm_eV": 2.85, "onset_above_band_gap_eV": 0.42, "onset_of_direct_absorption_at_10_per_μm_eV": 3.21, "direct_absorption_at_589_nm_per_μm": 0, "efficiency_of_an_ideal_solar_cell_0.5_μm_thick_by_direct_absorption_percent": 7.0}, "ground_state": {"method": "r²SCAN+U", "program": "dft", "energy_above_hull_meV_per_atom": 2, "magnetic_order": "ferromagnetic", "kind_of_order_is_decided_in_this_method": false}, "notes_on_the_results": {"notes": ["Every transition is moved up by 1.67 eV, which makes the least direct gap 2.43 eV, as in HSE06. That is also its band gap. The calculated cell is nearly 4 copies of a smaller one, whose bands it folds together, so the least direct gap here may be an indirect gap of that smaller cell.", "The transition across r²SCAN+U's least direct gap, at the zone-boundary point k = (0, 0, 0.5) in this cell's folded zone, is forbidden or nearly so: its Kane energy 2|p|²/m is under 0.01 eV. No transition at that point up to 3.0 eV higher has a mean Kane energy of 1 eV.", "Direct absorption that is under 1 per μm, but can still matter in a thick piece, begins at the least direct gap of 2.43 eV.", "Some polarisation reaches 1 per μm at 2.70 eV, and at 2.90 eV all of them do, a spread of 0.20 eV. The first polarisation lies at 42° from c and the last at 44° from c, 83° apart. In between, the strongest absorption falls back to 1.0 per μm, at 2.78 eV.", "Up to 9 eV, the mean ε₂, smoothed by 0.1 eV, has peaks of 2.8 at 3.5 eV and 1.7 at 7.4 eV.", "The mean index rises by 0.1015 from 656 to 486 nm, for an Abbe number of 8.0, which doesn't count, since the crystal absorbs at or near those wavelengths.", "Sunlight (AM1.5G) offers 7.1 mA/cm² above the band gap of 2.43 eV, of which a film 500 nm thick on a mirror, with no reflection at its front, absorbs 3.6. With only the radiative loss of a perfect absorber with that gap, a film's efficiency would be 7.0%. That is as uncertain as the absorption near the edge.", "The shift exceeds the gap that it corrects, so the strength of the absorption near the edge is uncertain. Where that absorption is strong, the index is uncertain too, even at long wavelengths. In a magnet one shift for all transitions is crude, and those within an ion's own shell, which colour many such crystals, are missing.", "The remaining notes are on the crystal's structure and ground state.", "The magnetic order is undecided, since the lowest states are too close to rank with confidence."]}, "run_times": {"this_property": ["HSE06 single point with band energies (32 atoms, 16 k-points, bands at 4 k-points, spin-polarised): 4.1 min on 16 vCPUs (Intel Xeon).", "r²SCAN+U single point with independent-particle optics (32 atoms, 112 k-points, 271 bands, k·p interpolation between the k-points, spin-polarised): 7.8 min on 16 vCPUs (Intel Xeon).", "r²SCAN+U single point with independent-particle optics, with its SCF unconverged (32 atoms, 112 k-points, 1 k-point for the optics, 81 empty bands, spin-polarised): 23 min on 16 vCPUs (Intel Xeon).", "r²SCAN+U single point with independent-particle optics (32 atoms, 112 k-points, 1 k-point for the optics, 81 empty bands, spin-polarised): 24 min on 16 vCPUs (Intel Xeon).", "Together these used 16 vCPU-hours."]}}